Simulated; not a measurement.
{"formula": "AcPaSi2O8", "space_group": "I-4m2", "property": "band gap", "method": {"name": "HSE06, without phonons or spin–orbit coupling, but for the values that name the coupling", "program": "dft", "known_error": "In our three tests on gaps that end in an empty f level, HSE06 without spin–orbit coupling lay 0 to 1.1 eV above the measured optical gap."}, "notes": ["The change that spin–orbit coupling makes to the gap is from HSE06 made self-consistent with it.", "Coordinates of k are in the reciprocal axes of the conventional cell.", "The remaining notes are on the crystal's structure and ground state.", "Few compounds of Pa have been made, so a missing competing phase is likelier than usual."], "values": {"band_gap_eV": 4.28, "gap_type": "indirect, but nearly direct", "valence_top_at": "zone-boundary point k = (0.5, 0, 0.5)", "conduction_bottom_at": "zone-boundary point k = (0.5, 0.5, 0.5)", "least_direct_gap_eV": 4.3, "least_direct_gap_at": "zone-boundary point k = (0.5, 0, 0.5)", "band_gap_with_spin_orbit_eV": 3.93, "gap_type_with_spin_orbit": "indirect", "least_direct_gap_with_spin_orbit_eV": 3.96}, "structure": {"cell": {"a": 7.207, "c": 6.28}, "sites": [["Ac", "2a", 0, 0, 0], ["Pa", "2c", 0, 0.5, 0.25], ["Si", "2b", 0, 0, 0.5], ["Si", "2d", 0, 0.5, 0.75], ["O", "8i", 0.1869, 0, 0.6528], ["O", "8i", 0.3346, 0, 0.0729]], "relaxed_in": "r²SCAN", "starting_structure": "a calculated one from the Alexandria database"}, "ground_state": {"method": "r²SCAN", "program": "dft", "energy_above_hull_meV_per_atom": 75, "band_gap_eV": 2.95, "band_gap_with_spin_orbit_eV": 2.62, "magnetic_order": "none"}, "run_times": {"this_property": ["HSE06 single point with band energies, 2 runs (12 atoms): 59 s (4×4×4 k-mesh, bands at 1 k-point) and 66 s (3×3×3 k-mesh, bands at 4 k-points) on 16 vCPUs (Intel Xeon).", "HSE06+SOC single point with band energies (12 atoms, 3×3×3 k-mesh, bands at 4 k-points): 3.4 min on 32 vCPUs (Intel Xeon).", "Together these used 2.4 vCPU-hours."]}}